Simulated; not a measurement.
{"formula": "ZrAu3Zn", "space_group": "C2/m", "property": "relaxed structure and formation energy", "method": {"name": "r²SCAN", "program": "our DFT code", "known_error": "On alloys and other crystals with few anions or none in our tests, it missed measured formation enthalpies by 0.05 eV per atom and volumes by 1.5% on average. Its competing phases and elements may have used any of our builds. Put on one zero, their energies agreed within 0.13 meV per atom in nine of ten, but about one magnetic run in fifty ended in another state."}, "notes": ["The values with spin–orbit coupling rest on a further run, with no atom moved. All the others leave it out. In our tests on six compounds, our DFT code and VASP differed by 0.01 eV per atom on average in the coupling's effect on the formation energy.", "The hull is built from a list of measured and predicted phases of these elements, in the same method. Most of those were relaxed by a learned potential and then loosely by DFT, which in a few left the potential's cell as it was.", "In our tests the cohesive energies of 22 transition metals missed by 0.4 eV per atom on average, and a compound carries its elements' errors in proportion.", "The states at the Fermi level are averaged over about 0.1 eV.", "A label such as Au1 counts that element's sites, in the structure's order.", "The formation energy is relative to ω-Zr (lower in r²SCAN than its usual form), fcc Au and hcp Zn.", "Our list of phases has no other structure of this formula, so none was compared."], "structure": {"cell": {"a": 14.506, "b": 4.921, "c": 4.959, "beta": 92.46}, "sites": [["Zr", "4i", 0.1503, 0, 0.2718], ["Au", "4i", 0.051, 0, 0.7573], ["Au", "4i", 0.2496, 0, 0.7864], ["Au", "4i", 0.4483, 0, 0.7488], ["Zn", "4i", 0.3579, 0, 0.2597]], "relaxed_in": "r²SCAN", "before_relaxation": {"source": "a calculated one from the Alexandria database", "space_group": "P-1", "cell": {"a": 4.621, "b": 5.368, "c": 8.294, "alpha": 102.11, "beta": 90.33, "gamma": 114.67}, "sites": [["Zr", "2i", 0.2448, 0.4865, 0.2627], ["Au", "2i", 0.1402, 0.2802, 0.5636], ["Au", "2i", 0.3489, 0.704, 0.9664], ["Au", "2i", 0.4467, 0.8926, 0.6618], ["Zn", "2i", 0.0702, 0.1352, 0.8623]]}}, "values": {"formation_energy_eV_per_atom": -0.462, "energy_above_hull_meV_per_atom": 13, "cohesive_energy_eV_per_atom": 3.95, "band_gap_eV": 0.0, "states_at_fermi_level_per_eV_per_atom": 0.25, "unenhanced_sommerfeld_coefficient_mJ_per_K2_per_mol_of_atoms": 0.58, "density_g_per_cm3": 14.04, "volume_Å3_per_atom": 17.69, "magnetic_order": "none", "formation_energy_with_spin_orbit_eV_per_atom": -0.485, "band_gap_with_spin_orbit_eV": 0.0, "states_at_fermi_level_with_spin_orbit_per_eV_per_atom": 0.24, "dimensions_of_bonding": 3, "is_polar": false, "nearest_neighbours_Å": {"Au–Zn": 2.71, "Zr–Au": 2.85}, "neighbours": {"Zr": "9 Au at 2.85 to 2.92 Å and 1 Zn at 3.01 Å", "Au1": "2 Zn at 2.80 Å, 3 Zr (1 at 2.86, 1 at 2.88 and 1 at 2.92 Å) and 5 Au (4 at 2.88 and 1 at 2.89 Å)", "Au2": "4 Zn (1 at 2.77, 2 at 2.92 and 1 at 3.10 Å), 4 Zr (1 at 2.86 and 3 at 2.88 Å) and 4 Au (1 at 2.88, 1 at 2.90 and 2 at 3.25 Å) [distorted anticuboctahedron]", "Au3": "3 Zn (1 at 2.71, 1 at 2.81 and 1 at 2.90 Å), 2 Zr at 2.85 Å and 5 Au at 2.85 to 2.94 Å", "Zn": "9 Au at 2.71 to 3.10 Å and 1 Zr at 3.01 Å"}, "lowest_mixture_of_other_formulas": [{"formula": "ZrAu2", "space_group": "I4/mmm", "share_of_atoms": 0.6, "formation_energy_eV_per_atom": -0.637, "structure_is_from": "the Materials Project"}, {"formula": "AuZn", "space_group": "P2_13", "share_of_atoms": 0.4, "formation_energy_eV_per_atom": -0.232, "structure_is_by_analogy": true}], "energy_above_that_mixture_meV_per_atom": 13}, "notes_on_the_results": {"notes": ["DFT reaches this structure both by itself and after a learned potential has taken the relaxation's first steps. No distortion of lower symmetry was looked for, except any that an order of spins or orbitals brings, so the crystal may be unstable against one.", "The crystal's relaxation began in space group P-1 with 10 atoms in the primitive cell, and ended within 0.03 Å of the higher symmetry of space group C2/m.", "The AuZn in the mixture lies 10 meV per atom below a measured form, which is in space group Pm-3m (COD 1510322).", "No lower state came from starting with parallel spins.", "Its electrons could fill whole bands, but these overlap the next by at least 1.95 eV."]}, "run_times": {"relaxation_and_ground_state": ["The learned potential PET-MAD, first guess at the structure, which DFT may not use (10 atoms): 12 s on 4 vCPUs (AMD EPYC).", "Our DFT code, r²SCAN single point, 2 runs (10 atoms, spin-polarised): 32 s (60 k-points) and 33 s (75 k-points) on 4 vCPUs (Intel Xeon).", "Our DFT code, r²SCAN single point, 3 runs (10 atoms, 196 k-points, light settings): from 10 s to 19 s (spin-polarised) on 16 vCPUs (Intel Xeon), summing to 42 s.", "Our DFT code, r²SCAN relaxation, 7 runs (10 atoms): from 31 s (90 k-points, 8 steps) to 3.7 min (216 k-points, 26 steps) on 16 vCPUs, summing to 9.0 min.", "Our DFT code, r²SCAN single point with band energies (10 atoms, 270 k-points, bands at 649 k-points): 30 s on 16 vCPUs (Intel Xeon).", "Our DFT code, r²SCAN single point with density of states (10 atoms, 96 k-points, 768-point k-mesh for the density of states): 16 s on 16 vCPUs (Intel Xeon).", "Our DFT code, r²SCAN+SOC single point with density of states (10 atoms, 96 k-points, 768-point k-mesh for the density of states): 40 s on 16 vCPUs (AMD EPYC).", "Together these used 3.1 vCPU-hours."]}}